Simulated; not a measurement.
{"formula": "Ca3Fe2TiO8", "space_group": "P2_1", "property": "refractive index and optical absorption", "method": {"name": "r²SCAN+U by independent particles, moved to HSE06's gap, without excitons, local fields, phonons or spin–orbit coupling", "program": "dft", "known_error": "We have no test on magnets, and in our tests on 54 other crystals with direct gaps over 1.2 eV, it missed the refractive index measured below the gap by 3% on average."}, "notes": ["In a magnet one shift for all transitions is crude, and those within an ion's own shell, which colour many such crystals, are missing.", "The onsets share the error of HSE06's gap. In our tests on 44 magnetic insulators of 3d metals, HSE06 missed the measured gap, mostly an edge of absorption, by 0.7 eV on average, and was usually too wide.", "The remaining notes are on the crystal's structure and ground state.", "In our tests on oxides, the gap in r²SCAN with a U missed measured ones by 0.5 eV on average, and was about as often too wide as too narrow.", "r²SCAN+U can choose the wrong magnetic order, or give one to a crystal that really has none."], "caution": "The crystal's structure or ground state is in some doubt; see the notes after the results.", "structure": {"cell": {"a": 5.52, "b": 5.467, "c": 11.162, "beta": 90.06}, "sites": [["Ca", "2a", 0.2268, -0.0006, 0.1864], ["Ca", "2a", 0.2272, 0, 0.8137], ["Ca", "2a", 0.2287, 0.0655, 0.4993], ["Fe", "2a", 0.2564, 0.531, 0.3283], ["Fe", "2a", 0.3129, 0.4767, 0.9995], ["Ti", "2a", 0.2654, 0.5305, 0.6641], ["O", "2a", 0.0196, 0.8103, 0.3534], ["O", "2a", 0.0295, 0.8042, 0.6457], ["O", "2a", 0.1725, 0.5631, 0.8548], ["O", "2a", 0.1739, 0.5617, 0.1447], ["O", "2a", 0.3394, 0.5133, 0.5022], ["O", "2a", 0.3766, 0.1324, 0.0002], ["O", "2a", 0.4694, 0.2596, 0.7043], ["O", "2a", 0.4767, 0.2526, 0.2968]], "relaxed_in": "r²SCAN+U (U = 2.5 eV on Fe and 1.4 eV on Ti)", "starting_structure": "a calculated one from the Materials Project"}, "values": {"refractive_index_at_long_wavelengths": 2.08, "electronic_permittivity": 4.33, "refractive_index_at_589_nm": 2.16, "refractive_index_at_589_nm_by_polarisation": {"at 11° from a": 2.15, "along b": 2.15, "at 11° from c": 2.17}, "birefringence_at_long_wavelengths": 0.02, "birefringence_at_589_nm": 0.024, "abbe_number": 19, "onset_of_direct_absorption_at_1_per_μm_eV": 3.58, "onset_above_band_gap_eV": 0.05, "onset_of_direct_absorption_at_10_per_μm_eV": 4.19, "direct_absorption_at_589_nm_per_μm": 0, "efficiency_of_an_ideal_solar_cell_0.5_μm_thick_by_direct_absorption_percent": 0.9}, "ground_state": {"method": "r²SCAN+U", "program": "dft", "energy_above_hull_meV_per_atom": 9, "magnetic_order": "antiferromagnetic"}, "notes_on_the_results": {"notes": ["Every transition is moved up by 0.98 eV, which makes the least direct gap 3.55 eV, as in HSE06. That is also its band gap, to within 0.02 eV.", "The transition across r²SCAN+U's least direct gap is weak: its Kane energy 2|p|²/m is 0.18 eV, as a mean over polarisations. Several states lie at each end, and the Kane energy is summed over those at one end. The first transition at that point whose mean Kane energy is 1 eV or more lies 1.03 eV higher.", "Some polarisation reaches 1 per μm at 3.56 eV, and at 3.79 eV all of them do, a spread of 0.23 eV. The first polarisation lies along b and the last at 11° from c, 90° apart.", "Up to 11 eV, the mean ε₂, smoothed by 0.1 eV, has peaks of 5.0 at 5.3 eV and 3.8 at 10.0 eV.", "The remaining notes are on the crystal's structure and ground state.", "In rougher runs, whose k-points may differ, another magnetic order lies only 2.7 meV per Fe above the one that is given, and has a gap in r²SCAN+U that is about 0.4 eV narrower."]}, "run_times": {"this_property": ["HSE06 single point with band energies (56 atoms, 12 k-points, bands at 5 k-points, spin-polarised): 2.7 min on 32 vCPUs (AMD EPYC).", "r²SCAN+U single point with independent-particle optics (56 atoms, 72 k-points, 516 bands, k·p interpolation between the k-points, spin-polarised): 11 min on 16 vCPUs (AMD EPYC).", "r²SCAN+U single point with independent-particle optics (56 atoms, 72 k-points, 1 k-point for the optics, 203 empty bands, spin-polarised): 9.2 min on 16 vCPUs (AMD EPYC).", "Together these used 6.7 vCPU-hours."]}}